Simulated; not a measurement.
{"formula": "Ag2Au3Ge", "space_group": "Cmmm", "property": "optical response and colour of a metal", "method": {"name": "r²SCAN", "program": "dft", "known_error": "In our tests on 21 metals, its reflectance near 633 nm missed the measured one by 4 percentage points in the median, but by 19 to 28 in copper, TiN and AuAl₂, and in an earlier test by 38 in VN."}, "notes": ["The spectrum is that of independent particles, without local fields or spin–orbit coupling. The free electrons' damping isn't calculated, but taken as 0.1 eV. The transitions between bands are smeared by 0.1 eV, and their lifetimes, which would smooth peaks and dips, are left out.", "A reflectance is a flat surface's at normal incidence, and the colour is that of its mirror reflection in daylight. They and ε are means over polarisations. The film is free-standing and has that mean ε, and the sunlight is AM1.5G. The sphere is far smaller than the wavelength, and a value for a range is a mean over photon energy.", "r²SCAN puts the filled d bands of Ag and Au too high, so any transitions from them begin too low, in a true metal by some tenths of an eV.", "The lowest plasmon is taken as the first energy at which ε₁ rises through zero with an ε₂ under 2, or under 5 if that zero is sharp."], "values": {"unscreened_plasma_energy_of_free_electrons_eV": 7.05, "least_unscreened_plasma_energy_over_polarisations_eV": 6.53, "polarisation_of_plasmon_and_onset": "along a", "lowest_plasmon_eV": null, "interband_onset_eV": null, "reflectance_percent": {"450 nm": 63, "550 nm": 70, "633 nm": 76, "650 nm": 76}, "permittivity_at_633_nm": {"ε1": -18, "ε2": 15}, "interband_ε2": {"0.5 eV": 62, "0.75 eV": 53, "1 eV": 37, "1.25 eV": 29, "1.5 eV": 23, "2 eV": 14, "3 eV": 8.1, "5 eV": 5.0}, "plasmonic_quality_−ε1/ε2_at_633_nm": 1.2, "colour_CIELAB": {"L*": 87, "a*": 1, "b*": 7, "C*": 7}, "sunlight_absorbed_by_an_opaque_piece_percent": 25, "daylight_through_a_10_nm_film_percent": 28, "width_of_hyperbolic_range_eV": 0.0, "absorption_of_a_small_sphere_in_water_um2_per_um3": {"400 to 700 nm": 19, "700 to 1350 nm": 3.0}, "mean_interband_ε2_from_800_to_2500_nm": 39}, "structure": {"cell": {"a": 4.798, "b": 14.481, "c": 3.052}, "sites": [["Ag", "4i", 0, 0.3216, 0], ["Au", "2c", 0.5, 0, 0.5], ["Au", "4j", 0, 0.1552, 0.5], ["Ge", "2a", 0, 0, 0]], "relaxed_in": "r²SCAN", "starting_structure": "a calculated one from the Alexandria database"}, "ground_state": {"method": "r²SCAN", "program": "dft", "energy_above_hull_meV_per_atom": 107, "magnetic_order": "none"}, "notes_on_the_results": {"notes": ["The free electrons' plasma energy is 7.05 eV (7.4 along a, 6.5 along b and 7.2 along c). The plasmon is given for light polarised along a, where the crystal conducts best. That polarisation's ε₁ first rises through zero at 8.39 eV, but with an ε₂ of 2.7 that is too damped to count as a plasmon. With such a loss a zero counts only if its width is under a fifth of its energy, and this one's width is 6.90 eV. That polarisation has no plasmon up to 22 eV.", "For light polarised along a, the ε₂ of the transitions between bands is already over 1 at 0.3 eV, the lowest energy that is looked at, so no onset is given.", "At 633 nm, depending on the polarisation, it reflects 79% along a, 71% along b and 78% along c, a contrast of 8 points.", "The absorption of a small sphere of it in water has no strong, clear peak between 0.5 and 5 eV, but rises to 95 μm² per μm³ by 5 eV. The sphere's plasmon needs ε₁ near −3.5 and a small ε₂."]}, "run_times": {"this_property": ["r²SCAN single point with independent-particle optics (6 atoms, 540 k-points, 270-point k-mesh for the optics, 88 bands, k·p interpolation between the k-points): 52 s on 4 vCPUs (AMD EPYC)."]}}